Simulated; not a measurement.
{"formula": "CaB2C2", "space_group": "I4/mcm", "property": "point defect", "of": {"defect": "V on Ca's site"}, "method": {"name": "r²SCAN supercell at one k-point, searched from several starting structures in PBEsol, corrected for its size, and set against HSE06's band edges", "program": "VASP 6.6.1, with our DFT code for the band edges and the permittivity, and pydefect 0.10.1 for the correction", "known_error": "Twenty-nine levels of Ti to Cu, nearly all in tetrahedral semiconductors, were 0.2 eV from measured ones on average, but both in gaps of over 3.5 eV were 0.8 too high; formation energies were 0.5 eV off for Schottky and Frenkel pairs, nearly all in halides, and a like calculation of neutral oxygen vacancies was 0.8 eV off."}, "notes": ["Charges from +3 to −3 were calculated, in a supercell of 80 atoms whose images lie 10.6 Å apart. There, at one mean-value k-point, away from Γ, VASP relaxed 38 defect structures with PBEsol, and then, with r²SCAN, the best at each charge that the defect held. A relaxation stops, often at its first step in the second functional, once it is predicted to gain under 4 meV more in the first or 8 meV in the second, and that gain is counted. One that runs out of steps may have up to 50 meV left. The size correction (after Kumagai and Oba) uses a static permittivity of 16 to 20 by axis.", "Where V has a partly filled d or f shell, its levels are less sure, since r²SCAN misplaces such a shell."], "caution": "Some of these results are doubtful; see the notes after them.", "values": {"host_band_gap_eV": 1.0, "stable_charges": [1, 0], "transition_levels": [{"charges": "+1/0", "above_valence_band_eV": 0.46, "below_conduction_band_eV": 0.54}], "formation_energy_with_fermi_level_at_valence_band_top_eV": {"+3": 3.55, "+2": 2.65, "+1": 2.65, "0": 3.1}, "formation_energy_with_fermi_level_in_mid_gap_eV": 3.1, "growth_for_these_energies": {"favours_the_defect": "most", "chemical_potentials_from_elements_at_0_K_eV": {"V": -1.51, "Ca": -1.25}, "in_equilibrium_with": ["solid CaB₂C₄ from our own calculations", "solid VB₂ from the Materials Project"]}, "unpaired_electrons": {"+1": 2, "0": 3}, "capture_of_a_carrier": {"charge_before": 1, "captures": "electron", "zero_phonon_line_eV": 0.54, "relaxation_energy_eV": 0.44, "mean_phonon_energy_meV": 40, "huang_rhys_factor": 11.0, "classical_barrier_to_nonradiative_capture_eV": 0.01, "emission_peak_if_radiative_eV": null, "emission_width_at_300_K_eV": null}}, "structure": {"cell": {"a": 5.346, "c": 7.391}, "sites": [["Ca", "4a", 0, 0, 0.25], ["B", "8h", 0.1385, 0.6385, 0], ["C", "8h", 0.3404, 0.8404, 0]], "relaxed_in": "r²SCAN", "starting_structure": "a calculated one from the Materials Project"}, "ground_state": {"method": "r²SCAN", "program": "our DFT code", "energy_above_hull_meV_per_atom": 0, "magnetic_order": "none"}, "notes_on_the_results": {"notes": ["Aligned by the mean electrostatic potential, HSE06's valence-band top lies 0.26 eV below r²SCAN's, and its conduction-band bottom 0.05 eV above r²SCAN's, whose gap is 0.68 eV with the supercell's settings. Unless it is said below, a deep level stays put while those edges move, so its depth changes by that edge's shift.", "At a charge of +1, with two unpaired electrons and 88% of the atoms' spin on one V, it has 8 C at 2.42 to 2.93 Å and 8 B at 2.53 to 2.95 Å, where Ca had 8 C at 2.73 Å and 8 B at 2.77 Å, and lies 0.3 Å off the site. At a charge of 0, with three unpaired electrons and 89% of the atoms' spin on one V, it has 6 C at 2.36 to 2.92 Å and 6 B at 2.43 to 2.92 Å, where Ca had 8 C at 2.73 Å and 8 B at 2.77 Å (of which 2 B are now 3.01 to 3.07 Å away and 2 C are now 3.04 to 3.10 Å away), and lies 0.4 Å off the site.", "At a charge of +1 the defect can capture an electron from the conduction-band bottom, which frees 0.54 eV. The atoms then move, by 3.0 amu^½ Å in mass-weighted distance, and give 0.44 eV to phonons, so the emission peaks at 0.10 eV. Of that relaxation, 0.05 eV is the correction for the cell's size, mostly for the ions' polarisation beyond it. The motion and its forces are only those within the cell. By the forces that set off that motion, the phonons' mean energy is 40 meV, and so the Huang–Rhys factor is 11. That makes the band 0.32 eV wide at half its height in the cold, and 0.39 eV at 300 K. The two states' parabolas cross 0.01 eV up, which is the classical barrier to capture without light. Any error in HSE06's gap passes into these energies. Stiff modes rule the phonons' mean energy, so the Huang–Rhys factor is a lower bound. This isn't the light of a transition within V's own d or f shells, which wasn't calculated. By these energies so much of what the capture frees goes to phonons that it would hardly give light, so its peak and width are only for information. In our tests in GaN, this method's emission peaks were 0.15 to 0.9 eV too low.", "With the Fermi level at the valence-band top, the formation energy is 5.68 eV at a charge of −1 and 9.08 eV at −3. By these runs those charges are never stable, and in a larger cell the defect may not keep them.", "Places off the site weren't searched at a charge of +3, and so small an ion may lie lower at one. Only the nearest neighbours are listed, so longer bonds may be left out.", "The remaining notes are on the crystal's structure and ground state.", "At its size, the gap in r²SCAN is typically 20 to 40% too narrow, by our tests, and can be under half the real one."]}, "run_times": {"this_property": ["Our DFT code, r²SCAN single point (10 atoms, 5×5×5 k-mesh): 6 s on 4 vCPUs (AMD EPYC).", "Our DFT code, HSE06 single point with band energies (10 atoms, 5×5×5 k-mesh, bands at 6 k-points): 40 s on 16 vCPUs (AMD EPYC).", "Our DFT code, r²SCAN single point with band energies (10 atoms, 6×6×6 k-mesh, bands at 4 k-points): 8 s on 4 vCPUs (AMD EPYC).", "Our DFT code, r²SCAN DFPT Γ-point phonons, permittivity and Born charges with their ground state (10 atoms, 192 k-points, 9×9×9 k-mesh for the density and further k-points of its own for the field's response): 22 s on 16 vCPUs (AMD EPYC).", "pydefect, finite-size charge corrections, 40 runs: 2 to 3 s each on 4 vCPUs, summing to 98 s.", "Its runs, timed or not, include those on the perfect crystal, and any on an element, but not those behind its hull of competing phases."]}}